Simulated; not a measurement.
{"formula": "KTl2CrBr6", "space_group": "R-3", "property": "effective masses", "method": {"name": "r²SCAN+U+rVV10 without spin–orbit coupling or phonons, as the bare bands' conductivity masses, averaged over each edge's carriers at 300 K", "program": "The DFT code and BoltzTraP2 26.3.1", "known_error": "We have no test on magnets, whose masses depend strongly on the functional and the U."}, "notes": ["A carrier's mass is the harmonic mean over directions.", "The distance to the next band is the least at one k-point, among the states within 0.1 eV of the edge.", "A density-of-states mass is that of one band with both spins which would hold as many carriers.", "Spin–orbit coupling on its heavy atoms can change the masses markedly.", "The moments are held in their order, which a real crystal may have lost at 300 K. Another order, even of nearly the same energy, can halve or double a heavy mass.", "These masses can depend strongly on the U, and with the same U two codes differed by a quarter in one of our tests. Real carriers in such a crystal may hop as small polarons, which are left out.", "Coordinates of k are in the reciprocal axes of the conventional cell.", "The remaining notes are on the crystal's structure and ground state.", "In our tests on five chlorides and bromides, the gap in r²SCAN with a U was up to 1.5 eV too narrow.", "r²SCAN+U+rVV10 can choose the wrong magnetic order, or give one to a crystal that really has none."], "caution": "The crystal's structure or ground state is in some doubt; see the notes after the results.", "values": {"electron_mass_mₑ": 2.2, "electron_masses_by_direction_mₑ": {"in the ab plane": 2.4, "along c": 1.9}, "electron_density_of_states_mass_mₑ": 2.4, "effective_density_of_conduction_states_at_300_K_per_cm3": 9.6e+19, "conduction_bottom_at": "zone-boundary point k = (0, 0.5, 1)", "distance_to_the_next_conduction_band_of_its_spin_eV": 0.12, "distance_to_the_conduction_bottom_of_the_other_spin_eV": 1.49, "hole_mass_mₑ": 1.6, "hole_masses_by_direction_mₑ": {"in the ab plane": 1.4, "along c": 2.5}, "hole_density_of_states_mass_mₑ": 0.98, "effective_density_of_valence_states_at_300_K_per_cm3": 2.4e+19, "valence_top_at": "zone-boundary point k = (0, 0, 1.5)", "distance_to_the_next_valence_band_of_its_spin_eV": 0.25, "distance_to_the_valence_top_of_the_other_spin_eV": 0.23}, "structure": {"cell": {"a": 8.085, "c": 16.987}, "sites": [["K", "3a", 0, 0, 0], ["Tl", "6c", 0, 0, 0.2594], ["Cr", "3b", 0, 0, 0.5], ["Br", "18f", 0.0475, 0.2752, 0.5852]], "relaxed_in": "r²SCAN+U+rVV10 (U = 1 eV on Cr)", "starting_structure": "a calculated one from the Alexandria database"}, "ground_state": {"method": "r²SCAN+U+rVV10", "program": "dft", "energy_above_hull_meV_per_atom": 33, "magnetic_order": "ferromagnetic"}, "notes_on_the_results": {"notes": ["The remaining notes are on the crystal's structure and ground state.", "The crystal's relaxation moved far from the starting structure.", "The crystal's relaxation began in space group R3 with 10 atoms in the primitive cell, and ended within 0.03 Å of the higher symmetry of space group R-3.", "The spins lie 7.3 Å or more apart and hardly couple, so they would be paramagnetic at all but the lowest temperatures."]}, "run_times": {"this_property": ["r²SCAN+U+rVV10 single point with band energies, 5 runs (10 atoms, 256 k-points, spin-polarised): from 25 s (bands at 30 k-points) to 99 s (bands at 230 k-points) on 16 vCPUs (Intel Xeon), summing to 5.1 min.", "BoltzTraP2, band interpolation and Boltzmann transport (10 atoms, 6 bands, 430 irreducible k-points): 7 s on 4 vCPUs (AMD EPYC).", "Together these used 82 vCPU-minutes."]}}